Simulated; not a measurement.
{"formula": "Sr2Pt2Al", "space_group": "Immm", "property": "plasma frequency and Fermi velocity", "method": {"name": "r²SCAN", "program": "The DFT code and BoltzTraP2 26.3.1", "known_error": "In our tests on 28 metals, its plasma frequencies missed the measured ones by 13% in the median and were mostly too high, most of all in the magnets Fe and FeSn, at 1.7 and 2.6 times the measured."}, "notes": ["BoltzTraP2 interpolated the bands from 2084 irreducible k-points. The sums over the Fermi surface are at 300 K, without spin–orbit coupling. The plasma frequency is Drude's, unscreened. All electrons are taken to have one mean free path λ, which isn't calculated. Correlations that make electrons heavier are left out."], "caution": "The crystal's structure or ground state is in some doubt; see the notes after the results.", "values": {"plasma_frequency_eV": 3.9, "rms_fermi_velocity_1e5_m_per_s": 6.03, "resistivity_times_mean_free_path_1e-16_ohm_m2": 22.0, "lowest_plasma_frequency_eV": 2.06, "highest_plasma_frequency_eV": 5.52, "resistivity_times_mean_free_path_along_best_axis_1e-16_ohm_m2": 12.3, "resistivity_times_mean_free_path_along_worst_axis_1e-16_ohm_m2": 50.1}, "structure": {"cell": {"a": 4.212, "b": 5.85, "c": 9.698}, "sites": [["Sr", "4i", 0, 0, 0.3072], ["Pt", "4g", 0, 0.2444, 0], ["Al", "2b", 0, 0.5, 0.5]], "relaxed_in": "r²SCAN", "starting_structure": "a calculated one from the Alexandria database"}, "ground_state": {"method": "r²SCAN", "program": "dft", "energy_above_hull_meV_per_atom": 28, "magnetic_order": "none"}, "notes_on_the_results": {"notes": ["The plasma frequency is 5.52 eV along a, 3.29 along b and 2.06 along c, with a root mean square of 3.90. On their own k-mesh, these sums have 0.38 states per eV and atom at the Fermi level.", "The resistivity times λ is 12.3 × 10⁻¹⁶ Ω m² along a, 28.4 along b and 50.1 along c, with a harmonic mean of 22.0.", "The remaining notes are on the crystal's structure and ground state.", "The crystal lies 28 meV per atom above another structure of this formula, one built by analogy with a form of Sr₂Pt₂In, in space group C2/c."]}, "run_times": {"this_property": ["r²SCAN single point with band energies, 5 runs (5 atoms, 432 k-points): from 21 s (bands at 320 k-points) to 42 s (bands at 298 k-points) on 4 vCPUs (AMD EPYC), summing to 2.3 min.", "r²SCAN single point with band energies, 2 runs (5 atoms, 432 k-points): 8 s (bands at 766 k-points) and 18 s (bands at 2,084 k-points) on 16 vCPUs.", "BoltzTraP2, band interpolation and Boltzmann transport, 4 runs (5 atoms, 3 bands): from 8 s (112 irreducible k-points) to 25 s (2,084 irreducible k-points) on 4 vCPUs (Intel Xeon), summing to 55 s.", "Together these used 20 vCPU-minutes."]}}